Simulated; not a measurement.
{"material": "Pm-3m PrCd(110) on P-3m1 Sb₂Te(0001)", "family": "joints between two conductors", "design": {"substrate": "Sb2Te", "film": "PrCd", "fit": 1}, "method": "One abrupt interface between two stoichiometric slabs in vacuum, at 0 K, with the film strained to the substrate. Indices are on the axes of each space group's standard setting. Each crystal was relaxed beforehand in r²SCAN+rVV10 in VASP. The learned potential PET-MAD ranked its faces and endings, and with D3 chose the arrangement, and but for magnetic metals and some other magnets set the film's thinning and inner displacements and each slab's far face, which DFT holds as they are. r²SCAN+rVV10 in our DFT code (PAW, 480 eV, dipole correction) relaxed up to 6 Å on each side of the interface, and the same atoms of each slab alone, for up to three pairs of endings. The values are those of the pair with the highest work of separation less the cost of its two cuts, which is the potential's less what the bare slabs gain in DFT.", "check_against_measurements": {"summary": "The works were compared with published values for 30 pairs. The 6 pairs of solid elements, whose values rest on estimated surface energies, were 0.27 J/m² off (root mean square), but the 24 of a metal on a carbide, nitride or boride, mostly measured as liquid drops and then raised by 28% (the median by which the solid metals' calculated surface energies exceed their liquids' measured surface tensions), were 1.3 J/m² too high on average, and their differences hardly beat predicting none (1.15 against 1.26 J/m²). The work functions of 41 faces, nearly all of elements, were 0.31 eV off, and 0.11 eV too low on average. Works between other compounds, and the distance, are unchecked. About a fifth of the library was added after this comparison: most of its magnets, ordered alloys and semimetals, every crystal of over 24 atoms, and those with Pr, Nd or a noble gas.", "properties": {"work of separation": {"bar": "missed, with an error in a change of 1.18 J/m², against a bar of 0.45 and 1.44 for predicting no change", "least_change_taken_as_resolved": "1.45 J/m²"}, "contact potential": {"bar": "missed, with an error in a change of 0.41 eV, against a bar of 0.30 and 0.82 for predicting no change", "least_change_taken_as_resolved": "0.45 eV"}}}, "warnings": ["The 4f electrons of Pr are held in the core, as for a trivalent atom, by pslibrary's PAW files with an added f projector that was set by agreement with VASP.", "Nothing tests how far the two crystals would react in time, or whether this interface could be grown. Other faces, endings or oxygen contents can give very different values."], "caution": "Some of these results are doubtful; see the notes after them.", "substrate": {"formula": "Sb2Te", "space_group": "P-3m1", "lattice_lengths_A": [4.316, 4.316, 17.768], "face": "(0001)", "cells_in_the_ending": 1, "outer_planes_before_relaxing": "Te, Sb at 1.7 Å", "on_the_relaxed_bare_face": "each element's outermost atom lies at a depth of 0.0 Å for Te and 1.7 Å for Sb", "bare_work_function_eV": 4.4}, "film": {"formula": "PrCd", "space_group": "Pm-3m", "lattice_lengths_A": [3.85, 3.85, 3.85], "face": "(110)", "cells_in_the_ending": 1, "outer_planes_before_relaxing": "PrCd, PrCd at 2.7 Å", "on_the_relaxed_bare_face": "each element's outermost atom lies at a depth of 0.0 Å for Pr and 0.2 Å for Cd", "note": "The lattice lengths are the unstrained crystal's, and the bare levels the strained film's.", "bare_work_function_eV": 3.4}, "fit": "4 cells of PrCd(110) on 5 of Sb₂Te(0001), with [001] along [1-100], in 80.7 Å² and 85 atoms; the film is strained by −0.9% and −2.9% in the plane and +2.5% along its normal", "values": {"work_of_separation_J_per_m2": 1.49, "shortest_distance_across_A": 2.73, "contact_potential_eV": -1.0}, "standard_errors": {"contact_potential_eV": 0.07}, "definitions": {"work_of_separation_J_per_m2": "The energy to part the interface into two relaxed slabs, with the film still strained.", "shortest_distance_across_A": "The shortest distance between an atom of the substrate and one of the film.", "contact_potential_eV": "The film's work function less the substrate's, on the bare faces that join.", "standard_errors": "Rough allowances for tied endings, a field in a slab, charge in r²SCAN's bands or a semimetal's gap on the k-mesh. They aren't statistical, and leave out the method's own error."}, "search": ["the learned potential PET-MAD, with D3's dispersion, relaxed 32 placings of 2 pairs of endings, and has a work of separation of 1.66 J/m² for this one", "Sb₂Te ends, before relaxing and in one cell of its face, in Te, Sb at 1.7 Å", "PrCd ends, before relaxing and in one cell of its face, in PrCd, PrCd at 2.7 Å", "the potential has no spin, and was given La in place of Pr"], "other_endings": ["in the same DFT with Sb₂Te ending in Sb, Sb at 1.5 Å, which ranks 0.26 J/m² behind: contact potential −0.94 eV and work of separation 1.23 J/m², with a bare work function of 4.35 eV for Sb₂Te and Cd–Sb nearest across (its joined cell's furthest atom, of Pr, moved 0.64 Å)"], "bonding": "shortest distance across 2.73 Å (Cd–Te, the film's atom first); contacts within 1.17 times their covalent radii and 0.7 Å of both atoms' shortest: Cd–Te 3.7 per nm² at 2.73–3.24 Å, Pr–Te 13.6 per nm² at 3.10–3.47 Å, Pr–Sb 1.2 per nm² at 3.36 Å", "structure": {"cell_A": [[0.0, 7.475, 0.0], [-10.789, -3.738, 0.0], [0.0, 0.0, 43.2]], "symbols": "Sb Sb Sb Sb Te Sb Te Sb Te Sb Sb Sb Sb Te Sb Te Sb Te Sb Sb Sb Sb Te Sb Te Sb Te Sb Sb Sb Sb Te Sb Te Sb Te Sb Sb Sb Sb Te Sb Te Sb Te Pr Cd Pr Cd Pr Cd Pr Cd Pr Cd Pr Cd Pr Cd Pr Cd Pr Cd Pr Cd Pr Cd Pr Cd Pr Cd Pr Cd Pr Cd Pr Cd Pr Cd Pr Cd Pr Cd Pr Cd", "substrate_atoms": 45, "positions_from_the_learned_potential_A": [[-8.63, 0.0, 6.7], [-8.63, 2.5, 8.22], [-6.48, 1.24, 10.52], [-8.63, -0.0, 12.03], [-8.63, 2.49, 14.58], [-6.47, 1.25, 16.27], [-8.65, 0.03, 18.41], [-8.68, 2.56, 20.04], [-6.59, 1.47, 21.88], [-4.31, 0.0, 6.7], [-4.31, 2.5, 8.22], [-2.16, 1.24, 10.52], [-4.32, -0.0, 12.03], [-4.32, 2.49, 14.58], [-2.16, 1.25, 16.27], [-4.33, -0.02, 18.15], [-4.44, 2.56, 20.1], [-2.58, 0.63, 22.6], [-6.47, 3.74, 6.7], [-6.47, -1.24, 8.22], [-4.32, 4.98, 10.52], [-6.47, 3.74, 12.03], [-6.47, -1.25, 14.58], [-4.32, 4.98, 16.27], [-6.47, 3.68, 18.23], [-4.86, 5.3, 21.01], [-3.76, 3.99, 23.43], [-10.78, -3.73, 6.7], [-10.78, -1.24, 8.22], [-8.64, -2.49, 10.52], [0.0, 0.0, 12.03], [0.0, 2.49, 14.58], [-8.63, -2.49, 16.27], [-10.77, -3.68, 18.14], [-0.02, 2.48, 20.0], [-8.77, -2.51, 22.8], [-2.15, 3.74, 6.7], [-2.15, 6.24, 8.22], [-0.0, 4.98, 10.52], [-2.16, 3.74, 12.03], [-2.16, 6.23, 14.58], [0.0, 4.98, 16.27], [-2.13, 3.75, 18.28], [-2.32, 6.3, 20.16], [-0.05, 5.06, 21.8], [-6.04, 3.32, 36.5], [-3.34, 1.44, 36.16], [-3.34, 3.31, 33.43], [-6.04, 1.45, 33.77], [-6.03, 3.31, 30.7], [-3.33, 1.44, 30.7], [-3.44, 3.24, 27.91], [-6.04, 1.16, 27.31], [-6.53, 3.09, 24.65], [-3.44, 1.14, 25.39], [-0.64, 3.32, 36.5], [-8.74, -2.29, 36.16], [-8.74, -0.43, 33.43], [-0.64, 1.45, 33.77], [-0.63, 3.31, 30.7], [-8.73, -2.3, 30.7], [-8.77, -0.41, 28.12], [-0.63, 1.53, 27.3], [-0.71, 3.0, 24.09], [-8.68, -2.06, 25.6], [-6.04, -0.42, 36.5], [-3.34, 5.18, 36.16], [-3.34, -0.43, 33.43], [-6.04, 5.18, 33.77], [-6.03, -0.43, 30.7], [-3.33, 5.18, 30.7], [-3.22, -0.34, 28.14], [-6.0, 5.35, 27.37], [-5.81, -0.81, 23.87], [-3.14, 5.54, 25.64], [-0.64, 7.05, 36.5], [-8.74, 1.44, 36.16], [-8.74, 3.31, 33.43], [-0.64, 5.18, 33.77], [-0.63, 7.05, 30.7], [-8.73, 1.44, 30.7], [-8.72, 3.22, 27.97], [-0.68, 5.01, 27.37], [-0.27, 6.89, 24.5], [-8.77, 0.93, 25.35]], "relaxed_positions_A": [[-8.63, 0.0, 6.7], [-8.63, 2.5, 8.22], [-6.48, 1.24, 10.52], [-8.63, 0.0, 12.03], [-8.63, 2.49, 14.58], [-6.47, 1.25, 16.27], [-8.6, 0.04, 18.33], [-8.66, 2.42, 20.06], [-6.56, 1.43, 21.95], [-4.31, 0.0, 6.7], [-4.31, 2.5, 8.22], [-2.16, 1.24, 10.52], [-4.32, 0.0, 12.03], [-4.32, 2.49, 14.58], [-2.16, 1.25, 16.27], [-4.33, 0.01, 18.14], [-4.5, 2.63, 20.09], [-2.02, 1.05, 22.05], [-6.47, 3.74, 6.7], [-6.47, -1.24, 8.22], [-4.32, 4.98, 10.52], [-6.47, 3.74, 12.03], [-6.47, -1.25, 14.58], [-4.32, 4.98, 16.27], [-6.53, 3.7, 18.24], [-4.85, 5.36, 21.11], [-3.84, 3.84, 23.47], [-10.78, -3.73, 6.7], [-10.78, -1.24, 8.22], [-8.64, -2.49, 10.52], [0.0, 0.0, 12.03], [0.0, 2.49, 14.58], [-8.63, -2.49, 16.27], [-10.74, -3.68, 18.21], [0.03, 2.35, 20.19], [-8.73, -2.59, 22.68], [-2.15, 3.74, 6.7], [-2.15, 6.24, 8.22], [-0.0, 4.98, 10.52], [-2.16, 3.74, 12.03], [-2.16, 6.23, 14.58], [0.0, 4.98, 16.27], [-2.11, 3.7, 18.32], [-2.32, 6.16, 20.11], [-0.08, 4.97, 21.87], [-6.12, 3.33, 36.32], [-3.42, 1.46, 35.98], [-3.42, 3.33, 33.25], [-6.12, 1.46, 33.59], [-6.11, 3.33, 30.52], [-3.41, 1.46, 30.52], [-3.54, 3.32, 27.67], [-6.11, 1.16, 27.28], [-6.58, 3.07, 24.71], [-3.48, 1.09, 25.14], [-0.72, 3.33, 36.32], [-8.81, -2.28, 35.98], [-8.82, -0.41, 33.25], [-0.72, 1.46, 33.59], [-0.71, 3.33, 30.52], [-8.8, -2.28, 30.52], [-8.84, -0.37, 27.96], [-0.67, 1.54, 27.27], [-0.8, 3.16, 24.34], [-8.8, -2.03, 25.46], [-6.12, -0.4, 36.32], [-3.42, 5.2, 35.98], [-3.42, -0.41, 33.25], [-6.12, 5.2, 33.59], [-6.11, -0.41, 30.52], [-3.41, 5.2, 30.52], [-3.29, -0.29, 27.92], [-6.08, 5.41, 27.26], [-6.08, -0.9, 23.99], [-3.21, 5.65, 25.42], [-0.72, 7.07, 36.32], [-8.81, 1.46, 35.98], [-8.82, 3.33, 33.25], [-0.72, 5.2, 33.59], [-0.71, 7.07, 30.52], [-8.8, 1.46, 30.52], [-8.8, 3.26, 27.8], [-0.75, 5.07, 27.25], [-0.32, 7.0, 24.43], [-8.84, 0.96, 25.21]], "largest_force_eV_per_A": 0.032}, "notes_on_the_results": {"warnings": ["Sb₂Te has few states at its Fermi level, which its faces, strain or doping can therefore move, and it's calculated without spin–orbit coupling. On this k-mesh its slab shows a gap of 0.13 eV, within which that level is unsure, and the standard errors allow half of it.", "The joined cell has rearranged, moving an atom of Sb in Sb₂Te by 2.1 Å, and another search could end elsewhere.", "The crystals have begun to react or mix, and the values include that. These atoms have lost at least half of their shortest bonds to their own crystal, and are bonded to the other: 1 Sb of Sb₂Te (from Te to Pr).", "In the joined cell, through much of the slab of PrCd, some distances between neighbours have changed by about 0.4 Å beyond any strain, so it may no longer have the structure that is named."]}, "run_times": ["structure search with the learned potential PET-MAD and D3 (85 atoms): 146 s on 16 vCPUs (AMD EPYC).", "r²SCAN+rVV10 relaxation of a slab in our DFT code, 5 runs (40 to 85 atoms): 21 to 250 s each on 16 vCPUs (AMD EPYC, Intel Xeon).", "r²SCAN+rVV10 single point of a slab in our DFT code, 2 runs (85 atoms): 355 to 413 s each on 60 vCPUs (AMD EPYC, Intel Xeon).", "r²SCAN+rVV10 single point of a slab in our DFT code, 3 runs (40 to 45 atoms): 90 to 134 s each on 16 vCPUs (AMD EPYC)."]}